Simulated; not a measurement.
{"formula": "KMo2O2Cl7", "space_group": "C2/c", "property": "dielectric response", "method": {"name": "r²SCAN+U+rVV10 (U = 2.7 eV on Mo) finite displacements for the vibrations and the Born charges, by forces and Berry phases, and HSE06 perturbation theory for the electronic permittivity, at 0 K, in its magnetic order", "program": "dft", "known_error": "In our tests of this method on magnetic insulators in which HSE06 gave a value, most of them with a U, the electronic permittivity was typically 5% from the measured one (12 crystals, whose mean errors reached 10%), and the static one typically 7% (15, many measured at room temperature, whose mean errors reached 21%), but no tested crystal had a moment on a 4d or 5d metal."}, "notes": ["Perturbation theory here doesn't take r²SCAN with spin, so the electronic permittivity is HSE06's, on the same structure.", "The indices and the reflectance, at normal incidence, hold well below the gap and above the vibrations, and the polarisability is by Clausius and Mossotti's relation. A single permittivity is a mean over directions, and the single index and the reflectance follow from the mean electronic permittivity. The principal indices are listed lowest first, and the birefringence is their spread.", "Tensors have x along a and y in the plane of a and b, and a Born tensor is that of the atom at its site's listed position, with a row for each direction of the field. An element's sites are numbered in the structure's order.", "The listed frequencies are harmonic, at Γ and transverse, with each degenerate set given once. Stability away from Γ wasn't calculated.", "The remaining notes are on the crystal's structure and ground state.", "r²SCAN+U+rVV10 can choose the wrong magnetic order, or give one to a crystal that really has none.", "A U can give moments to a compound with one d electron that really has none, as it does the metal SrVO₃, and VO₂, whose ions really pair."], "caution": "The crystal's structure or ground state is in some doubt; see the notes after the results.", "structure": {"cell": {"a": 10.948, "b": 11.439, "c": 10.179, "beta": 110.25}, "sites": [["K", "4e", 0, 0.0842, 0.25], ["Mo", "8f", 0.1167, 0.2592, 0.6621], ["O", "8f", 0.2422, 0.171, 0.2919], ["Cl", "4e", 0, 0.5908, 0.25], ["Cl", "8f", 0.0108, 0.322, 0.4334], ["Cl", "8f", 0.1352, 0.1632, 0.8793], ["Cl", "8f", 0.1621, 0.0791, 0.5815]], "relaxed_in": "r²SCAN+U+rVV10 (U = 2.7 eV on Mo)", "starting_structure": "a calculated one from the Materials Project"}, "values": {"static_permittivity": 4.54, "electronic_permittivity": 3.02, "ionic_permittivity": 1.52, "refractive_index": 1.74, "principal_refractive_indices": [1.663, 1.72, 1.825], "birefringence": 0.161, "reflectance_below_the_gap": 0.073, "electronic_polarisability_Å3_per_formula_unit": 28.7, "static_permittivity_tensor": [[4.22, 0, -0.71], [0, 4.2, 0], [-0.71, 0, 5.19]], "electronic_permittivity_tensor": [[2.85, 0, -0.2], [0, 2.96, 0], [-0.2, 0, 3.24]], "born_charges_e": [{"site": "K", "mean": 1.31, "tensor": [[1.28, 0, -0.03], [0, 1.33, 0], [0.03, 0, 1.31]]}, {"site": "Mo", "mean": 3.42, "tensor": [[3.32, -0.08, -0.35], [-0.01, 3.07, 0], [-0.37, 0.14, 3.85]]}, {"site": "O", "mean": -1.08, "tensor": [[-1.72, -0.76, -0.4], [-0.73, -0.86, -0.27], [-0.38, -0.23, -0.67]]}, {"site": "Cl1", "mean": -0.79, "tensor": [[-1.01, 0, 0.5], [0, -0.9, 0], [0.7, 0, -0.46]]}, {"site": "Cl2", "mean": -0.85, "tensor": [[-0.34, 0.04, 0.01], [0.1, -0.46, 0.5], [-0.13, 0.4, -1.76]]}, {"site": "Cl3", "mean": -0.91, "tensor": [[-0.88, 0.07, 0.22], [0.06, -0.59, 0.39], [0.28, 0.49, -1.25]]}, {"site": "Cl4", "mean": -0.83, "tensor": [[-0.52, 0.55, 0.28], [0.33, -1.37, -0.38], [0.23, -0.52, -0.61]]}], "infrared_active_frequencies_cm-1": [50, 51, 59, 83, 85, 91, 91, 98, 108, 118, 125, 129, 141, 149, 162, 168, 180, 180, 194, 220, 230, 233, 235, 259, 285, 305, 323, 356, 359, 361, 377, 1030, 1036], "permittivity_that_each_adds": [0.0, 0.04, 0.05, 0.0, 0.01, 0.06, 0.11, 0.23, 0.05, 0.01, 0.15, 0.04, 0.02, 0.02, 0.02, 0.02, 0.0, 0.01, 0.0, 0.01, 0.03, 0.0, 0.03, 0.03, 0.0, 0.18, 0.0, 0.02, 0.19, 0.15, 0.0, 0.03, 0.01], "other_optical_frequencies_cm-1": [35, 43, 44, 46, 60, 66, 81, 88, 91, 96, 104, 105, 116, 133, 136, 145, 146, 158, 165, 180, 183, 204, 221, 229, 235, 238, 262, 279, 320, 326, 351, 367, 369, 376, 1030, 1031], "highest_polar_longitudinal_frequency_cm-1": 1048}, "ground_state": {"method": "r²SCAN+U+rVV10", "program": "dft", "energy_above_hull_meV_per_atom": 7, "magnetic_order": "ferromagnetic", "kind_of_order_is_decided_in_this_method": false}, "notes_on_the_results": {"notes": ["Of the 1.52 that the ions add to the mean permittivity, 0.23 comes from the vibration at 98 cm⁻¹ (kinetic energy 75% K and 19% Cl), 0.19 from that at 359 cm⁻¹ (69% Cl and 31% Mo) and 0.18 from that at 305 cm⁻¹ (74% Cl and 26% Mo). The lowest vibration that adds 0.1 or more is at 91 cm⁻¹ (54% Cl, 21% K and 16% Mo), and adds 0.11. The polar vibrations' mean frequency, weighted by what each adds and taken over inverse squares, is 131 cm⁻¹. That leaves out those under 59 cm⁻¹, which together add only 0.04.", "The lowest optical vibration's kinetic energy is 47% Cl and 40% Mo, and the highest one's 86% O and 14% Mo.", "The structure's symmetry forbids piezoelectricity.", "For comparison, the crystal was relaxed again and calculated wholly in PBEsol, with a U of 4.38 eV on Mo, without dispersion forces. Its volume there is 7.3% larger. Its gap on the k-mesh is then 2.51 eV. That gives a mean electronic permittivity of 2.98 and a static one of 4.74, with the lowest vibration at 27 cm⁻¹. That relaxation, and any run in PBEsol with phonons or Berry phases, count in this record's times, but not in its values.", "The remaining notes are on the crystal's structure and ground state.", "The magnetic order is undecided, since the lowest states are too close to rank with confidence.", "The gap depends on the order: in r²SCAN+U+rVV10 and on the same k-points, another state, with opposed spins and no net moment, has a gap that is 0.10 eV wider.", "The gap in r²SCAN+U+rVV10 may be too narrow, but a U on Mo or W can also open a gap in a crystal that is really a metal."]}, "run_times": {"this_property": ["r²SCAN+U+rVV10 finite-difference Γ-point phonons with their ground state (24 atoms, 32 k-points, spin-polarised): 9.7 min on 16 vCPUs (AMD EPYC).", "r²SCAN+U+rVV10 single point with Berry-phase polarisation, 39 runs (24 atoms, 48 k-points, spin-polarised): 16 s to 1.7 min each on 16 vCPUs (AMD EPYC), summing to 25 min.", "HSE06 single point (24 atoms, 9 k-points, spin-polarised): 4.7 min on 16 vCPUs (AMD EPYC).", "HSE06 DFPT permittivity and Born charges with their ground state (24 atoms, 9 k-points, further k-points of its own for the field's response, spin-polarised): 5.6 min on 32 vCPUs (AMD EPYC).", "PBEsol+U single point, 4 runs (24 atoms, spin-polarised): from 8 s (12 k-points, light settings) to 12 s (18 k-points) on 4 vCPUs (AMD EPYC), summing to 41 s.", "PBEsol+U single point (24 atoms, 75 k-points, spin-polarised): 21 s on 16 vCPUs (AMD EPYC).", "PBEsol+U search for the lowest filling of the orbitals, 2 runs (24 atoms, 9 k-points, spin-polarised, light settings): 9 to 55 s each on 4 vCPUs (AMD EPYC).", "PBEsol+U relaxation (24 atoms, 18 k-points, spin-polarised, 7 steps): 17 s on 16 vCPUs (AMD EPYC).", "PBEsol+U single point with band energies, 3 runs (24 atoms, 75 k-points, spin-polarised): from 21 s (bands at 10 k-points) to 61 s (bands at 72 k-points) on 16 vCPUs (AMD EPYC), summing to 2.1 min.", "PBEsol+U DFPT Γ-point phonons, permittivity and Born charges with their ground state (24 atoms, 30 k-points, further k-points of its own for the field's response, spin-polarised): 3.6 min on 16 vCPUs (AMD EPYC).", "Together these used 15 vCPU-hours."]}}